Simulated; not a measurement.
{"material": "amorphous Si₄₉Al₂₅B₁₄Ti₁₂ oxide", "family": "silicate glasses and oxynitrides", "design": {"base": "Si", "second": "Al", "second_percent": 25, "third": "Ti", "third_percent": 12, "fourth": "B", "fourth_percent": 14, "nitrogen": 0}, "nominal_atomic_percent": {"Al": 8.91, "B": 4.99, "O": 64.35, "Si": 17.47, "Ti": 4.28}, "method": "One cell of this glass, which learned potentials quenched from the melt and DFT then relaxed. One cell's values scatter about the glass's. Springs kept the hot anions from pairing. So fast a quench leaves more disorder than a real glass has, and the composition may really crystallise or unmix. VASP then calculated the cells in r²SCAN+rVV10 at one k-point, without spin. A cell counts as relaxed if no force is over 0.15 eV/Å. A learned potential proposes how the ions follow a strain or a field, and directions in which it slides are pinned. That can leave one cell's modulus a fifth too high. The moduli are Voigt's averages, an upper bound. Neighbours are counted within 1.32 times the cation's usual distance to its three nearest anions, and their means are over the cations. The mean bond length averages each kind of bond's median. The formation energy is from the elements' crystals and molecules, whose runs had their own cutoff and k-meshes, with no correction. The electrons' responses are plain r²SCAN's. The spectrum is of independent electrons on a finer mesh, with the empty bands raised by HSE06's shift. Tauc's line is fitted where α is 30,000 to 100,000 per cm, and no gap is given where it ends well below the cells' lowest transitions. The index is at 633 nm, from ε∞ in a finite field, with that spectrum's dispersion.", "check_against_measurements": {"summary": "Against measurements on dense films and bulk glasses of oxides and oxynitrides, this method's mean error, and its root-mean-square error in a change, were: density 1% low and 5% (45 cases); Young's modulus 18% low and 21% (29 cases); index 1% high and 3% (34 cases); dielectric constant κ 3% low and 37% (76 cases); Tauc gap 13% low and 23% (31 cases, and 1 with no value). Over amorphous materials of all sorts, they were 1% high and 2% for 50 bond lengths, and 1% high and 13% for 53 coordination numbers. No formation energy or thermal conductivity was compared.", "properties": {"density": {"bar": "met", "least_change_taken_as_resolved": "12%"}, "Young's modulus": {"bar": "missed, with an error in a change of 21% (23% among films), against a bar of 11% and 64% for predicting no change", "least_change_taken_as_resolved": "26%"}, "refractive index": {"bar": "missed, with an error in a change of 4.1% among films, against a bar of 3.5% and 19% for predicting no change", "least_change_taken_as_resolved": "7%"}, "dielectric constant κ": {"bar": "missed, with an error in a change of 37% (45% among films), against a bar of 15% and 90% for predicting no change", "least_change_taken_as_resolved": "57%"}, "Tauc gap": {"bar": "missed, with an error in a change of 23%, against a bar of 9% and 39% for predicting no change", "least_change_taken_as_resolved": "26%"}, "mean bond length": {"bar": "missed, with an error in a change of 2.7% among films, against a bar of 2% and 22% for predicting no change", "least_change_taken_as_resolved": "4%"}, "mean coordination number": {"bar": "missed, with an error in a change of 13% (15% among films), against a bar of 10% and 69% for predicting no change", "least_change_taken_as_resolved": "17%"}}}, "atoms_in_the_cell": {"Al": 9, "B": 5, "O": 65, "Si": 17, "Ti": 5}, "density_g_per_cm3": 2.575, "youngs_modulus_gpa": 74.888, "mean_coordination": 4.028, "mean_bond_length_angstrom": 1.668, "formation_energy_ev_per_atom": -2.997, "bulk_modulus_gpa": 51.952, "shear_modulus_gpa": 29.724, "failures": [], "structure_from_the_learned_potential": {"cubic_cell_side_angstrom": 10.994, "positions_angstrom": {"Al": [[6.773, 9.199, 4.095], [4.802, 9.154, 6.862], [2.476, 10.107, 8.551], [6.929, 4.953, 1.118], [3.156, 0.663, 6.42], [0.933, 8.348, 9.939], [9.292, 7.818, 4.761], [1.511, 4.224, 2.106], [3.451, 6.871, 8.654]], "B": [[0.056, 0.653, 1.476], [7.434, 1.039, 10.869], [9.341, 4.755, 8.381], [6.726, 10.206, 6.983], [10.296, 5.873, 6.372]], "O": [[10.63, 1.833, 0.904], [2.45, 1.158, 4.954], [6.052, 3.399, 6.641], [0.411, 2.78, 6.835], [10.86, 1.526, 9.176], [10.398, 5.253, 7.628], [8.672, 5.373, 3.566], [5.934, 9.839, 7.989], [4.5, 2.79, 4.402], [1.691, 3.552, 8.75], [4.368, 1.578, 0.876], [7.909, 10.097, 3.211], [4.207, 5.973, 4.636], [8.885, 2.739, 3.322], [6.882, 5.487, 5.508], [8.039, 4.785, 7.924], [2.11, 0.982, 7.868], [2.33, 8.277, 8.813], [0.348, 5.5, 5.563], [8.561, 3.442, 5.811], [9.4, 0.999, 5.173], [6.245, 5.48, 2.803], [10.872, 4.408, 2.601], [9.699, 4.204, 9.562], [2.155, 2.868, 2.967], [6.199, 9.619, 5.735], [7.828, 10.969, 7.013], [8.633, 4.221, 1.213], [1.347, 0.183, 1.36], [1.899, 8.995, 3.035], [9.154, 9.363, 5.45], [5.336, 9.007, 3.188], [2.537, 5.861, 9.768], [7.787, 0.528, 1.086], [7.568, 8.249, 9.678], [0.827, 10.099, 9.311], [6.126, 3.544, 0.568], [2.797, 5.734, 7.153], [5.674, 8.922, 0.421], [6.319, 0.618, 10.237], [3.773, 3.552, 10.266], [4.369, 7.489, 6.86], [10.16, 10.855, 2.133], [6.864, 1.753, 4.765], [2.193, 7.492, 5.26], [10.598, 7.588, 3.661], [3.635, 9.875, 1.384], [1.389, 4.094, 0.366], [9.24, 10.343, 9.685], [4.999, 7.274, 9.41], [6.719, 6.421, 0.286], [10.399, 10.796, 7.281], [2.409, 3.759, 5.438], [3.636, 10.712, 9.716], [3.264, 9.98, 6.929], [10.242, 7.912, 9.877], [8.765, 9.046, 0.887], [4.81, 1.15, 6.432], [4.181, 7.174, 1.756], [3.98, 4.224, 1.764], [9.335, 6.717, 6.091], [1.449, 8.591, 0.553], [7.566, 7.567, 4.126], [2.146, 5.823, 2.818], [8.226, 2.035, 10.323]], "Si": [[2.853, 2.587, 4.351], [8.425, 2.201, 4.766], [1.967, 9.686, 1.581], [7.381, 4.311, 6.517], [8.962, 8.804, 10.282], [5.533, 2.275, 5.561], [8.638, 10.37, 1.84], [2.35, 4.32, 10.104], [4.58, 3.172, 0.626], [4.736, 8.68, 1.767], [9.348, 4.17, 2.729], [9.215, 10.754, 6.178], [6.216, 7.64, 10.37], [7.238, 5.952, 4.017], [1.016, 2.158, 8.178], [10.495, 10.93, 8.881], [3.396, 6.611, 5.885]], "Ti": [[4.091, 5.705, 2.8], [1.335, 4.4, 6.662], [9.59, 2.982, 10.902], [4.756, 0.024, 10.978], [1.337, 7.379, 3.659]]}}, "structure_relaxed_by_dft": {"cubic_cell_side_angstrom": 10.982, "positions_angstrom": {"Al": [[6.757, 9.198, 4.07], [4.79, 9.13, 6.835], [2.462, 10.083, 8.54], [6.908, 4.949, 1.126], [3.141, 0.663, 6.429], [0.938, 8.327, 9.945], [9.318, 7.819, 4.72], [1.492, 4.217, 2.109], [3.442, 6.854, 8.626]], "B": [[0.056, 0.676, 1.46], [7.439, 1.035, 10.812], [9.324, 4.795, 8.4], [6.735, 10.144, 6.974], [10.285, 5.877, 6.369]], "O": [[10.605, 1.87, 0.922], [2.449, 1.146, 4.951], [6.022, 3.438, 6.656], [0.39, 2.767, 6.851], [10.843, 1.518, 9.194], [10.383, 5.28, 7.642], [8.666, 5.378, 3.588], [5.931, 9.78, 7.977], [4.503, 2.78, 4.407], [1.693, 3.534, 8.749], [4.388, 1.546, 0.887], [7.877, 10.131, 3.204], [4.178, 5.948, 4.62], [8.833, 2.746, 3.343], [6.866, 5.527, 5.516], [8.019, 4.831, 7.942], [2.095, 0.965, 7.876], [2.321, 8.256, 8.806], [0.318, 5.441, 5.547], [8.537, 3.479, 5.835], [9.412, 1.042, 5.22], [6.241, 5.5, 2.802], [10.846, 4.38, 2.597], [9.681, 4.249, 9.589], [2.166, 2.877, 2.963], [6.184, 9.591, 5.71], [7.855, 10.879, 6.999], [8.604, 4.223, 1.232], [1.352, 0.21, 1.329], [1.903, 9.046, 3.047], [9.269, 9.381, 5.373], [5.331, 8.965, 3.158], [2.568, 5.833, 9.755], [7.774, 0.51, 1.041], [7.573, 8.222, 9.653], [0.832, 10.077, 9.336], [6.14, 3.527, 0.556], [2.749, 5.728, 7.141], [5.669, 8.897, 0.394], [6.323, 0.617, 10.171], [3.777, 3.504, 10.253], [4.322, 7.474, 6.825], [10.149, 10.844, 2.1], [6.86, 1.745, 4.83], [2.134, 7.453, 5.215], [10.582, 7.544, 3.578], [3.639, 9.861, 1.358], [1.405, 4.084, 0.373], [9.235, 10.323, 9.711], [5.0, 7.26, 9.361], [6.701, 6.402, 0.269], [10.409, 10.764, 7.303], [2.408, 3.743, 5.442], [3.64, 10.671, 9.693], [3.254, 9.961, 6.919], [10.238, 7.886, 9.89], [8.732, 9.013, 0.904], [4.787, 1.169, 6.474], [4.146, 7.157, 1.717], [4.014, 4.207, 1.761], [9.354, 6.758, 6.081], [1.45, 8.576, 0.577], [7.582, 7.586, 4.114], [2.135, 5.812, 2.789], [8.238, 2.044, 10.288]], "Si": [[2.856, 2.578, 4.35], [8.412, 2.22, 4.806], [1.974, 9.704, 1.574], [7.353, 4.35, 6.537], [8.953, 8.777, 10.286], [5.518, 2.285, 5.595], [8.622, 10.361, 1.829], [2.365, 4.295, 10.093], [4.594, 3.14, 0.623], [4.724, 8.655, 1.735], [9.321, 4.166, 2.747], [9.254, 10.735, 6.167], [6.212, 7.621, 10.331], [7.233, 5.973, 4.02], [1.005, 2.144, 8.191], [10.487, 10.909, 8.902], [3.343, 6.588, 5.857]], "Ti": [[4.071, 5.69, 2.782], [1.317, 4.377, 6.661], [9.563, 3.014, 10.912], [4.777, 0.018, 10.935], [1.338, 7.397, 3.581]]}}, "run_times": ["melt and quench on the learned potential PET-MAD-S 1.6 (with VASP's single points, to correct its pressure), 6 runs (98 to 101 atoms): 5,877 to 10,572 s each on 4 vCPUs (AMD EPYC).", "r²SCAN+rVV10 relaxation in VASP, 6 runs (98 to 101 atoms): 360 to 773 s each on 16 vCPUs (AMD EPYC, Intel Xeon).", "r²SCAN response to a field in VASP, 4 runs (98 to 101 atoms): 875 to 1,583 s each on 16 vCPUs (AMD EPYC, Intel Xeon).", "r²SCAN response to a field in VASP (again, by damped steps, as the Born charges had missed their sum rule), 2 runs (98 to 101 atoms): 1,061 to 3,151 s each on 16 vCPUs (AMD EPYC, Intel Xeon).", "r²SCAN+rVV10 force constants in VASP, 4 runs (98 to 101 atoms): 492 to 804 s each on 16 vCPUs (AMD EPYC, Intel Xeon).", "r²SCAN+rVV10 elastic constants in VASP, 6 runs (98 to 101 atoms): 888 to 1,480 s each on 16 vCPUs (AMD EPYC, Intel Xeon).", "HSE06 levels in VASP, 4 runs (98 to 101 atoms): 158 to 290 s each on 16 vCPUs (AMD EPYC, Intel Xeon).", "r²SCAN optical spectrum in VASP, 4 runs (98 to 101 atoms): 523 to 1,262 s each on 16 vCPUs (AMD EPYC, Intel Xeon)."]}